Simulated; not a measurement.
{"material": "amorphous SiO₂/largely crystalline HfO₂ with an oxide layer of 50% Ag and 50% Tl", "family": "dipole layers between amorphous silica and largely crystalline hafnia", "design": {"dopant": "Ag", "codopant": "Tl", "share": 50}, "added_cations_1e14_per_cm2": {"Ag": 3.63, "Tl": 3.63}, "method": "Learned potentials made this structure. NEP89 quenched the two films, and PET-MAD relaxed them, and then, with every mass set to 25 u, melted the middle of the stack at 5000 K, held it at 3200 K for 4.5 ps, cooled it to 1400 K in 9 ps and then to 100 K, and relaxed it. r²SCAN at 500 eV (PAW, Γ point, dipole correction) then relaxed it for up to 12 steps, towards 0.12 eV/Å. Atoms tagged 0 stayed where the potentials put them, and those tagged 2 moved as one body. The undoped stacks' and crystalline oxides' values were calculated beforehand in the DFT code, with the same PAW files. A threshold shift is the vacuum step of a blank, which is the same stack with a layer of HfO₂, less this stack's.", "check_against_measurements": "This method missed its check: for six elements, differences between mean shifts were 0.32 V off, where 0.25 was allowed and predicting no change gives 0.44. That supports a large change's direction, and not its size. The other quantities are unchecked. No measured shift was compared for Ag. No measured shift was compared for Tl.", "limits": "There is no silicon channel, gate metal or fixed charge, and the layer was put at the interface by hand. The potentials have no explicit long-range electrostatics. PET-MAD's energies favour large dipoles more than r²SCAN's do, so it probably exaggerates differences between layers. The slab's free faces can set its gap. The melt's height is fixed by an assumed volume for each oxide, which the added thickness mostly repeats.", "note": "This is one small glass. Its step scatters from glass to glass by 0.6 to 1.2 V, depending on the layer, so only the mean of many is a prediction. A state's shares are as the DFT code divides it among the atoms, and another division would give other shares.", "zero_of_the_shifts": "The blank only adds HfO₂ to HfO₂, which should shift nothing, yet its vacuum step lies 0.26 ± 0.05 V from that of the stack with no layer, for an unknown cause. So the zero of these shifts is unsure by about that much, and those from the blank were mostly more negative than the measured ones.", "threshold_shift_of_all_cells_V": {"mean": -0.949, "standard_error": 0.081, "cells": 123, "mean_from_the_stack_with_no_layer": -0.672}, "r2SCAN": {"vacuum_step_hafnia_less_silica_eV": -0.656, "slab_gap_eV": 2.655, "highest_filled_state_shares": {"O": 0.43, "Si": 0.0, "Hf": 0.03, "Tl": 0.02, "Ag": 0.51}, "lowest_empty_state_shares": {"O": 0.42, "Si": 0.08, "Hf": 0.03, "Tl": 0.14, "Ag": 0.33}, "threshold_shift_V": -0.639, "largest_force_left_eV_per_angstrom": 0.112, "dopants": {"Ag": {"effective_coordination_number": 2.89, "oxygen_bond_angstrom": 2.262, "share_of_its_oxygens_on_Si": 0.58, "share_of_its_oxygens_on_Hf": 0.58}, "Tl": {"effective_coordination_number": 4.84, "oxygen_bond_angstrom": 2.779, "share_of_its_oxygens_on_Si": 0.5, "share_of_its_oxygens_on_Hf": 0.69}}, "Si_O_Si_bridges": 44, "oxygens_on_one_Si": 8, "O_O_bonds": 0}, "structure_from_the_learned_potentials": {"cell_angstrom": [10.5, 10.5, 29.0], "elements": "O O Si O O O O Si O O O Si O O O Si O Si Si O O O O O O O Si O Si Si O O O Si O O Si O Si O Si O O O O Si O O Si O Si O O O O Si O O Si O O Si Si O O Si Si O Si Si O O O O Hf O O O O O O O O O Hf Hf O Hf Hf O O Hf O Hf O O O Hf O Hf Hf O O O O O O Hf Hf O O O Hf Hf O O Hf O Hf O O Hf O O O Hf O O O O Hf Hf O Hf O O O Hf O O O O Hf Hf Tl Tl O Tl Tl Ag O Ag O Ag O Ag", "tags": "100010011000011001001011001001101010111110011001111100111000010011110011221211122212221211122112112121212221221112121211222212211112221121112121111111111111", "positions_angstrom": [[6.5, 9.15, 10.119], [10.329, 9.98, 5.693], [3.38, 1.358, 6.396], [6.757, 5.049, 8.59], [0.892, 9.157, 9.971], [6.169, 8.656, 5.892], [4.841, 9.188, 8.075], [4.157, 7.481, 11.206], [8.072, 4.123, 13.156], [3.032, 5.545, 5.467], [8.821, 7.913, 5.769], [7.364, 7.682, 6.436], [7.902, 3.769, 6.621], [8.519, 7.776, 10.775], [3.061, 2.046, 10.545], [0.332, 0.782, 6.511], [10.494, 8.426, 7.801], [4.165, 2.085, 9.389], [10.331, 9.633, 8.89], [9.469, 2.91, 8.617], [9.431, 4.332, 10.958], [4.723, 3.605, 9.217], [6.308, 4.281, 11.197], [5.192, 0.853, 9.75], [10.488, 4.592, 6.913], [1.016, 7.548, 5.502], [10.299, 3.404, 9.956], [3.54, 8.05, 6.13], [9.413, 3.357, 7.056], [7.008, 3.21, 12.257], [4.963, 7.52, 12.57], [0.295, 0.471, 8.114], [0.516, 2.183, 10.82], [10.304, 8.426, 6.171], [5.929, 2.846, 13.444], [1.853, 0.997, 6.075], [1.421, 8.955, 11.459], [8.302, 8.76, 13.449], [2.748, 1.881, 14.441], [0.302, 4.404, 13.255], [1.884, 1.6, 11.542], [9.912, 2.078, 6.189], [6.963, 6.157, 6.132], [7.706, 1.943, 11.632], [0.931, 4.486, 9.394], [3.625, 4.202, 6.234], [1.872, 6.428, 7.633], [2.462, 7.61, 11.556], [7.837, 8.532, 9.492], [4.064, 8.949, 10.456], [5.635, 4.828, 9.829], [1.902, 10.472, 11.858], [3.558, 1.579, 8.003], [3.666, 2.724, 5.544], [4.246, 1.252, 14.483], [5.12, 9.752, 9.544], [1.859, 0.579, 14.828], [4.324, 0.111, 5.929], [2.386, 6.914, 6.149], [5.187, 4.408, 6.601], [7.48, 7.823, 8.035], [9.112, 7.912, 12.329], [4.714, 9.126, 6.473], [2.556, 3.998, 7.457], [0.146, 8.5, 12.345], [9.421, 4.782, 12.539], [5.781, 1.789, 14.682], [2.25, 2.315, 12.949], [6.7, 4.818, 6.978], [1.29, 4.928, 7.869], [9.169, 6.373, 12.789], [8.799, 9.814, 9.277], [6.284, 5.603, 23.468], [1.034, 8.357, 21.708], [2.685, 3.222, 17.55], [1.025, 5.629, 21.516], [8.351, 7.379, 18.376], [9.603, 9.838, 19.712], [4.525, 4.18, 17.807], [4.538, 8.359, 21.696], [4.536, 0.384, 21.511], [6.284, 0.353, 23.464], [6.326, 9.621, 19.797], [2.781, 5.604, 23.462], [9.786, 9.477, 22.005], [8.032, 1.64, 23.101], [2.757, 4.279, 19.817], [8.033, 6.888, 23.098], [0.537, 0.352, 16.213], [0.899, 1.931, 17.346], [2.697, 3.092, 15.507], [4.534, 1.641, 23.094], [4.532, 3.107, 21.705], [4.485, 0.386, 19.4], [8.295, 2.199, 18.296], [9.784, 8.041, 23.533], [6.625, 8.251, 16.017], [7.886, 0.555, 19.301], [6.282, 8.044, 23.52], [4.505, 5.647, 19.295], [4.533, 6.894, 23.089], [4.54, 9.591, 17.836], [6.281, 2.794, 23.529], [3.293, 1.68, 18.613], [1.03, 3.104, 21.705], [9.781, 5.6, 23.468], [8.04, 8.354, 21.708], [8.02, 9.619, 15.4], [9.779, 4.223, 21.998], [9.78, 2.792, 23.525], [6.173, 6.853, 19.478], [7.544, 4.786, 17.605], [9.862, 8.623, 18.12], [2.78, 4.225, 21.998], [9.293, 0.826, 15.328], [2.787, 8.043, 23.519], [2.795, 8.331, 18.394], [9.787, 0.351, 23.477], [7.901, 5.659, 19.349], [1.384, 4.727, 17.584], [2.781, 2.793, 23.525], [2.787, 9.476, 21.994], [8.039, 0.378, 21.52], [4.535, 5.628, 21.512], [0.785, 7.292, 18.455], [1.032, 1.64, 23.097], [2.788, 0.352, 23.462], [6.611, 0.392, 14.551], [2.85, 6.808, 19.72], [6.281, 4.347, 19.847], [6.426, 3.174, 17.972], [6.284, 4.225, 21.999], [8.03, 3.1, 21.705], [1.03, 6.89, 23.097], [9.825, 8.958, 16.127], [6.068, 1.628, 19.28], [8.031, 5.628, 21.516], [1.162, 5.545, 19.405], [6.066, 2.47, 16.109], [2.919, 9.579, 19.91], [1.029, 0.382, 21.516], [1.361, 9.558, 17.538], [6.29, 9.476, 21.994], [6.226, 8.322, 18.051], [1.26, 5.743, 15.226], [6.284, 5.975, 14.625], [4.686, 6.183, 10.238], [9.49, 3.47, 16.423], [4.188, 8.997, 15.018], [8.961, 1.331, 13.257], [9.77, 4.82, 19.796], [1.629, 5.645, 12.092], [4.386, 7.113, 17.732], [6.121, 9.505, 12.688], [7.814, 9.913, 17.603], [0.894, 1.276, 19.481]]}, "structure_after_r2SCAN": {"cell_angstrom": [10.5, 10.5, 29.0], "elements": "O O Si O O O O Si O O O Si O O O Si O Si Si O O O O O O O Si O Si Si O O O Si O O Si O Si O Si O O O O Si O O Si O Si O O O O Si O O Si O O Si Si O O Si Si O Si Si O O O O Hf O O O O O O O O O Hf Hf O Hf Hf O O Hf O Hf O O O Hf O Hf Hf O O O O O O Hf Hf O O O Hf Hf O O Hf O Hf O O Hf O O O Hf O O O O Hf Hf O Hf O O O Hf O O O O Hf Hf Tl Tl O Tl Tl Ag O Ag O Ag O Ag", "tags": "100010011000011001001011001001101010111110011001111100111000010011110011221211122212221211122112112121212221221112121211222212211112221121112121111111111111", "positions_angstrom": [[6.507, 9.121, 10.116], [10.329, 9.98, 5.693], [3.38, 1.358, 6.396], [6.757, 5.049, 8.59], [0.902, 9.124, 9.926], [6.169, 8.656, 5.892], [4.841, 9.188, 8.075], [4.057, 7.385, 11.121], [7.989, 4.055, 13.116], [3.032, 5.545, 5.467], [8.821, 7.913, 5.769], [7.364, 7.682, 6.436], [7.902, 3.769, 6.621], [8.538, 7.649, 10.664], [3.048, 2.025, 10.524], [0.332, 0.782, 6.511], [10.494, 8.426, 7.801], [4.171, 2.077, 9.39], [10.331, 9.633, 8.89], [9.469, 2.91, 8.617], [9.477, 4.301, 10.984], [4.723, 3.605, 9.217], [6.286, 4.373, 11.168], [5.178, 0.828, 9.753], [10.488, 4.592, 6.913], [1.016, 7.548, 5.502], [10.296, 3.385, 9.941], [3.54, 8.05, 6.13], [9.413, 3.357, 7.056], [6.975, 3.2, 12.111], [4.786, 7.258, 12.517], [0.295, 0.471, 8.114], [0.482, 2.094, 10.691], [10.304, 8.426, 6.171], [5.818, 2.679, 13.154], [1.853, 0.997, 6.075], [1.37, 8.905, 11.423], [8.123, 8.662, 13.21], [2.541, 1.69, 14.272], [0.219, 4.337, 13.344], [1.826, 1.535, 11.442], [9.912, 2.078, 6.189], [6.963, 6.157, 6.132], [7.724, 2.04, 11.352], [0.928, 4.476, 9.388], [3.625, 4.202, 6.234], [1.872, 6.428, 7.633], [2.373, 7.542, 11.45], [7.843, 8.51, 9.478], [4.072, 8.904, 10.468], [5.611, 4.85, 9.79], [1.882, 10.415, 11.788], [3.558, 1.579, 8.003], [3.666, 2.724, 5.544], [4.035, 1.076, 14.119], [5.122, 9.726, 9.555], [1.652, 0.371, 14.6], [4.324, 0.111, 5.929], [2.386, 6.914, 6.149], [5.187, 4.408, 6.601], [7.48, 7.823, 8.035], [9.061, 7.812, 12.228], [4.714, 9.126, 6.473], [2.556, 3.998, 7.457], [0.075, 8.469, 12.288], [9.372, 4.711, 12.568], [5.563, 1.592, 14.338], [2.028, 2.278, 12.85], [6.7, 4.818, 6.978], [1.29, 4.928, 7.869], [9.16, 6.308, 12.754], [8.804, 9.803, 9.304], [5.848, 5.218, 23.125], [0.598, 7.972, 21.364], [2.275, 2.896, 17.407], [0.59, 5.244, 21.173], [7.949, 7.054, 18.041], [9.191, 9.47, 19.404], [4.145, 3.82, 17.532], [4.102, 7.974, 21.353], [4.1, -0.001, 21.168], [5.848, -0.032, 23.12], [5.913, 9.251, 19.455], [2.346, 5.219, 23.119], [9.351, 9.092, 21.662], [7.596, 1.255, 22.758], [2.297, 3.9, 19.449], [7.597, 6.504, 22.755], [0.253, 0.042, 15.892], [0.541, 1.612, 17.026], [2.518, 2.833, 15.387], [4.098, 1.257, 22.751], [4.097, 2.722, 21.362], [4.072, -0.002, 19.071], [7.91, 1.887, 18.073], [9.348, 7.657, 23.19], [6.253, 7.987, 15.688], [7.477, 0.221, 19.006], [5.846, 7.659, 23.177], [4.116, 5.304, 18.964], [4.098, 6.509, 22.746], [4.137, 9.236, 17.483], [5.846, 2.409, 23.186], [2.851, 1.301, 18.387], [0.594, 2.72, 21.362], [9.345, 5.215, 23.125], [7.604, 7.969, 21.364], [7.698, 9.38, 15.146], [9.343, 3.839, 21.655], [9.344, 2.407, 23.182], [5.768, 6.513, 19.15], [7.129, 4.484, 17.268], [9.456, 8.308, 17.789], [2.344, 3.84, 21.655], [9.007, 0.549, 15.044], [2.351, 7.658, 23.176], [2.387, 7.96, 18.05], [9.351, -0.034, 23.134], [7.502, 5.333, 19.014], [0.943, 4.416, 17.244], [2.345, 2.408, 23.182], [2.351, 9.091, 21.651], [7.603, -0.007, 21.177], [4.099, 5.244, 21.169], [0.36, 6.968, 18.143], [0.596, 1.255, 22.754], [2.352, -0.033, 23.119], [6.4, 0.207, 14.208], [2.439, 6.427, 19.358], [5.888, 4.0, 19.518], [6.06, 2.836, 17.68], [5.848, 3.84, 21.656], [7.594, 2.716, 21.362], [0.595, 6.506, 22.754], [9.474, 8.653, 15.803], [5.641, 1.246, 18.908], [7.595, 5.243, 21.173], [0.713, 5.213, 19.066], [5.811, 2.224, 15.785], [2.508, 9.182, 19.567], [0.593, -0.003, 21.173], [0.994, 9.22, 17.213], [5.854, 9.092, 21.651], [5.835, 7.983, 17.728], [1.313, 5.601, 15.172], [5.877, 5.532, 14.757], [4.614, 6.176, 10.089], [9.122, 3.159, 16.056], [3.82, 8.71, 14.762], [8.751, 1.112, 12.969], [9.34, 4.474, 19.456], [1.575, 5.577, 12.152], [4.013, 6.75, 17.38], [5.832, 9.229, 12.63], [7.464, 9.604, 17.295], [0.409, 0.88, 19.13]]}, "run_times": ["melt and quench of 2 cells with the learned potential PET-MAD, 64 runs (156 atoms): 1,989 to 6,281 s each on 4 vCPUs (AMD EPYC, Intel Xeon).", "r²SCAN relaxation, 124 runs (156 atoms): 122 to 889 s each on 16 vCPUs (AMD EPYC, Intel Xeon).", "HSE06 single point, 4 runs (156 atoms): 450 to 810 s each on 16 vCPUs (AMD EPYC, Intel Xeon)."]}